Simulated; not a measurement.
{"formula": "HfRh4Al3", "space_group": "R-3m", "property": "orbital make-up of the electronic states", "method": {"name": "r²SCAN, with Löwdin's projections of the states", "program": "our DFT code", "known_error": "In our tests on 61 crystals, our DFT code and VASP agreed within 0.05 eV on a centre and 1 point on a share nine times in ten, but another choice of orbitals often changes a share by 10 to 60% of itself, and typically moves a centre by 0.1 eV, or by 0.3 for an early metal's d and 0.7 for a metal's p."}, "notes": ["Our DFT code projects the states on free atoms' orbitals, made orthogonal by Löwdin's method, and our own script averages over energy, so counts and shares are approximate.", "A shell's centre is the mean energy of the middle 80% of its filled states, over all its element's atoms, and its marks are the means around their 10% and 90% points. Its count includes its share of the bonds, so a formally empty shell has one too.", "Energies are from the Fermi level, and states are counted down to −12 eV, or −17 for Hf 5d and Al 3p. A shell may have gaps between its marks, so its centre is a mean and needn't be a level. Weight in a distant band can pull a mark far out, and the centre too.", "Densities of states are of both spins, and are converged to about 5%, except beside narrow peaks and in dips. Those at the Fermi level are averaged over about 0.1 eV, so beside a steep edge they take in its tail.", "The rest of the states lies in shells that aren't named, such as most elements' outer s, or in no orbital, as between the atoms. Most metals' empty p shells aren't projected on, so their neighbours' counts and shares take in part of that weight.", "These states are calculated without spin–orbit coupling, which would split Hf 5d."], "values": {"filled_shells": {"Hf 5d": {"electrons_per_atom": 2.9, "centre_eV": -3.98, "lower_mark_eV": -6.5, "upper_mark_eV": -1.2}, "Rh 4d": {"electrons_per_atom": 8.4, "centre_eV": -3.56, "lower_mark_eV": -5.6, "upper_mark_eV": -1.9}, "Al 3p": {"electrons_per_atom": 2.1, "centre_eV": -4.47, "lower_mark_eV": -7.6, "upper_mark_eV": -1.4}}, "states_at_the_fermi_level_per_eV_per_atom": 0.48, "mean_states_per_eV_per_atom_in_ranges_from_the_fermi_level": {"−1.5 to 0 eV": 0.24, "−0.3 to 0 eV": 0.37, "0 to 0.3 eV": 0.63, "0 to 1.5 eV": 0.5}, "shares_at_the_fermi_level_percent": {"Rh 4d": 60, "Al 3p": 19, "Hf 5d": 11, "the rest": 9}, "states_at_the_fermi_level_per_eV_per_atom_of_its_element": {"Hf 5d": 0.44, "Rh 4d": 0.58, "Al 3p": 0.25}}, "structure": {"cell": {"a": 4.319, "c": 21.245}, "sites": [["Hf", "3a", 0, 0, 0], ["Rh", "6c", 0, 0, 0.1271], ["Rh", "6c", 0, 0, 0.3798], ["Al", "3b", 0, 0, 0.5], ["Al", "6c", 0, 0, 0.2475]], "relaxed_in": "r²SCAN", "starting_structure": "a calculated one from the Alexandria database"}, "ground_state": {"method": "r²SCAN", "program": "our DFT code", "energy_above_hull_meV_per_atom": 35, "magnetic_order": "none"}, "notes_on_the_results": {"notes": ["Within 1.5 eV of the Fermi level the density of states, per eV and atom and averaged over about 0.1 eV, is highest (0.69) at +0.15 eV. It stays above half of that from −0.18 to +1.33 eV. Within 1.5 eV of the Fermi level it is lowest (0.12) at −0.70 eV."]}, "run_times": {"this_property": ["Our DFT code, r²SCAN single point with density of states (8 atoms, 10×10×10 k-mesh, 18×18×18 k-mesh for the density of states): 22 s on 16 vCPUs (AMD EPYC)."]}}